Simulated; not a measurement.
{"formula": "Rb2TiMoN4", "space_group": "I-4", "property": "spin–orbit splittings at the band edges", "method": {"name": "r²SCAN with spin–orbit coupling", "program": "dft", "known_error": "In our tests on 11 semiconductors with no atom heavier than tellurium, r²SCAN's split-off energies were typically 5% under the measured ones (in Carrier and Wei, arXiv:cond-mat/0403409), while its gaps are usually too narrow, and its spin splittings have had only one test against measurement (Sakano et al., arXiv:1205.3005)."}, "notes": ["The bands, and so the gap, were made self-consistent with spin–orbit coupling, with no atom moved.", "Coordinates of k are in the reciprocal axes of the conventional cell.", "The remaining notes are on the crystal's structure and ground state.", "The gap in r²SCAN is typically 20 to 30% too narrow, by our tests."], "values": {"r²SCAN_gap_without_the_coupling_eV": 1.73, "r²SCAN_gap_with_the_coupling_eV": 1.73, "valence_top_at": "Γ", "conduction_bottom_at": "near k = (0, 0, 0.31)", "valence_spin_splitting_meV": 0, "valence_spin_splitting_coefficient_α_eV_Å": "under 0.05", "conduction_spin_splitting_meV": 0}, "structure": {"cell": {"a": 5.913, "c": 8.458}, "sites": [["Rb", "2a", 0, 0, 0], ["Rb", "2c", 0, 0.5, 0.25], ["Ti", "2b", 0, 0, 0.5], ["Mo", "2d", 0, 0.5, 0.75], ["N", "8g", 0.0787, 0.2545, 0.6261]], "relaxed_in": "r²SCAN", "starting_structure": "a calculated one from the Open Quantum Materials Database"}, "ground_state": {"method": "r²SCAN", "program": "dft", "energy_above_hull_meV_per_atom": 0, "magnetic_order": "none"}, "notes_on_the_results": {"notes": ["Without the coupling, neither edge is a threefold level that lies clear of the other bands, so no split-off energy is given.", "Spins at the valence edge: the band's two branches lie within 1 meV of each other. Near Γ they have no splitting that is linear in k, or one with a coefficient under 0.05 eV Å. The fit gives about 0.027, which is too small to be resolved here.", "Spins at the conduction edge: the band's two branches lie within 1 meV of each other. The edge is a valley away from the k-points at which time reversal makes them meet, so it has no linear coefficient. Of such points the band comes nearest to the edge at Γ, 178 meV higher, near which its branches part by 2αk, with α of 0.06 eV Å across [0 0 1] and next to nothing along it."]}, "run_times": {"this_property": ["r²SCAN+SOC single point with band energies (8 atoms, 4×4×4 k-mesh, with a search for the band edges over many further k-points): 13 s on 16 vCPUs (Intel Xeon)."]}}